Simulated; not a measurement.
{"formula": "CsRb2Sb2Br9", "space_group": "P-3m1", "property": "electric field gradients and quadrupole couplings", "method": {"name": "r²SCAN+rVV10", "program": "dft", "known_error": "In our tests on 74 crystals, 83 quadrupole couplings of various elements lay typically 10% from the measured ones, and within 25% four times in five, though small ones can be far off."}, "notes": ["The gradients are for atoms at rest. Vzz is the tensor's principal value of largest size. A coupling is the size of eQVzz/h, for the isotope's tabulated quadrupole moment Q (Stone, IAEA, INDC(NDS)-0833, 2021). A site's number counts its element's sites in the structure's order.", "Spin–orbit coupling is left out, which can move the gradients at and beside Sb. In our tests it moved some heavy elements' by next to nothing, and Bi's in Bi₂Se₃ by over half.", "The remaining notes are on the crystal's structure and ground state.", "The gap of a halide in r²SCAN+rVV10 is typically 25 to 35% too narrow, by our tests.", "With spin–orbit coupling a gap in r²SCAN+rVV10 is usually too narrow, so it needn't be nearer the real one than the gap without."], "values": {"sites": {"Cs": {"Vzz_1e21_V_per_m2": 0.7, "asymmetry": 0.0, "isotope": "133Cs", "quadrupole_coupling_size_MHz": 0.058, "highest_NQR_line_MHz": 0.012}, "Rb": {"Vzz_1e21_V_per_m2": -0.069, "asymmetry": 0.0, "isotope": "87Rb", "quadrupole_coupling_size_MHz": 0.223, "highest_NQR_line_MHz": 0.111}, "Sb": {"Vzz_1e21_V_per_m2": -3.99, "asymmetry": 0.0, "isotope": "121Sb", "quadrupole_coupling_size_MHz": 52.3, "highest_NQR_line_MHz": 15.7}, "Br1": {"Vzz_1e21_V_per_m2": 26.6, "asymmetry": 0.01, "Vzz_axis": "towards a neighbouring Sb", "isotope": "79Br", "quadrupole_coupling_size_MHz": 198, "highest_NQR_line_MHz": 99.2}, "Br2": {"Vzz_1e21_V_per_m2": 30.2, "asymmetry": 0.02, "Vzz_axis": "towards a neighbouring Sb", "isotope": "79Br", "quadrupole_coupling_size_MHz": 225, "highest_NQR_line_MHz": 113}}}, "structure": {"cell": {"a": 7.782, "c": 9.584}, "sites": [["Cs", "1a", 0, 0, 0], ["Rb", "2d", "1/3", "2/3", 0.333], ["Sb", "2d", "1/3", "2/3", 0.8072], ["Br", "3e", 0.5, 0, 0], ["Br", "6i", 0.1673, 0.8327, 0.6568]], "relaxed_in": "r²SCAN+rVV10", "starting_structure": "a calculated one, made by putting other elements into a structure from the Materials Project or the Crystallography Open Database and relaxing it with the learned potential PET-OMat"}, "ground_state": {"method": "r²SCAN+rVV10", "program": "dft", "energy_above_hull_meV_per_atom": 9, "magnetic_order": "none"}, "notes_on_the_results": {"notes": ["By Löwdin's projections, Br1's p orbital along the axis of Vzz holds 1.63 electrons, and the two across it 1.91 each on average; Br2's p orbital along the axis of Vzz holds 1.58 electrons, and the two across it 1.92 each on average. These counts move charge from anions to cations, so they compare only between sites with like neighbours, and to about 0.03 electron. In our tests such counts followed large changes of a gradient, but not always those of about 10%."]}, "run_times": {"this_property": ["r²SCAN+rVV10 single point with electric field gradients (14 atoms, 100 k-points): 30 s on 4 vCPUs (Intel Xeon).", "r²SCAN+rVV10 single point (14 atoms, 100 k-points): 37 s on 4 vCPUs (Intel Xeon).", "Together these used 4.5 vCPU-minutes."]}}